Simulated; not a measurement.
{"step": "Mo((CH3)3CN)2(N(CH3)2)* → Mo((CH3)3CN)(N(CH3)2)* + (CH3)3CN*", "face": "Mo(110)", "about": "Part of a network of reactions for the thermal atomic layer deposition of Mo on itself. The slab was cut from the crystal at rev-vdW-DF2's lattice (a = 3.149 Å), and is 6.7 Å thick, with its lowest 50% of atoms held. In rev-vdW-DF2's tests of this slab with Cl, CO and an adatom, a finer k-mesh than the energies' moved an energy of adsorption by up to 0.03 eV (1.5%), a wider cell (where the site was the same) by 0.02 eV (0.8%), and more held layers by 0.02 eV (0.9%), where the percentages are of those energies' mean size. ", "method": "Plane-wave PAW DFT in our DFT code. rev-vdW-DF2 made the structures and vibrations, from starts that learned potentials proposed, and r²SCAN+rVV10, optB88-vdW and RPBE are single points on those structures. optB88-vdW is close kin to rev-vdW-DF2, so their agreement shows little, and RPBE has no dispersion, so it binds large fragments too weakly. A star marks what is adsorbed. Each fragment is alone in its cell on a clean face, where a film that grows is crowded and rough. Energies are electronic, with no zero-point energy unless they say so. The slab is Mo100, with its lowest 50 atoms held, in a cell of 1.75 nm² by 25 Å, with a dipole correction. Its k-mesh is 2×2 shifted for structures and 3×3 for energies, which are extrapolated from a Gaussian smearing of 0.2 eV. Each energy had a search for lower electronic states. rev-vdW-DF2's also tested for a magnet, and the other methods have spin only where it found one. Wavenumbers are with the slab held still, so by the reduced mass the stretch of a bond to one of its atoms is too low, by up to about half where that atom is much the lighter. Reactants and products are each at their lowest found, and apart, from runs that aren't among those timed here. Atoms count as bonded within 1.22 times the sum of their covalent radii plus 0.1 Å, and hollows of different stacking aren't told apart.", "search": "The learned potential PET-MAD began 18 scans and 40 guesses with the bonds half made, and refined the lowest, which it also tried at 24 other places. Another learned potential climbed from 32 copies of the lowest tops. DFT tried 3 of the lowest paths, and a lower one may exist. Moves between sites and conformers are taken to be faster than the step. One calculator jumped between all these structures, which is the likely cause of any warning on its trajectory's energy.", "known_errors": ["Against 15 barriers of small molecules on Ru, Rh, Ir and NiAl, derived from measurements (three are those of functionals that match molecular beams, one of them RPBE), the mean absolute error was 0.41 eV (46% of the mean size) in rev-vdW-DF2, 0.50 (55%) in r²SCAN+rVV10, 0.35 (39%) in optB88-vdW and 0.16 (18%) in RPBE. On average rev-vdW-DF2 put the 7 from the gas 0.56 eV (77%) too low, the 5 splittings on the surface 0.29 eV (31%) too low and the 3 recombinations 0.28 eV (22%) too high. In rev-vdW-DF2, 29 differences between them of over 0.2 eV (0.87 on average) were 58% off, and 86% had the right sign. So rev-vdW-DF2 missed our pass mark (0.2 eV and 25%, with differences under 50% off and 85% right in sign). RPBE met it. Trends between faces are barely tested. No measured case had a halogen, a precursor or a large ligand, or was on Mo or a silicide.", "In all 26 whole reactions that were checked against tabulated enthalpies (of metal halides, carbonyls and RuO₄), all four methods put the way from the gaseous precursor to the film too far uphill, by a mean 1.6 to 1.9 eV a molecule (47% to 57% of the mean size). Their spread doesn't show this error, and how it's shared among the steps is unknown.", "A random 162 steps were searched again on PET-MAD alone, about three times as hard and from another seed. In rev-vdW-DF2 its top was over 0.1 eV lower (about 14% of a typical barrier) in 24, and that much higher in 11. Only 10 of the lower ones were converged saddles that lead to the products, and those were at most 0.5 eV lower.", "As a test of the program alone, VASP made r²SCAN+rVV10 single points on the same structures for 1099 steps of smaller fragments without spin. Its barriers differed from our DFT code's by a mean 0.004 eV (0.6% of their mean size), and by at most 0.03."], "outcome": "The top is a saddle that was converged on DFT's forces, with a negative curvature along its mode. DFT relaxations from its two sides gave the structures before and after it. Those could stop at 0.05 eV/Å, so either may be a shelf and no true minimum.", "reaction_energy_eV": {"rev-vdW-DF2": -1.03, "r²SCAN+rVV10": -1.12, "optB88-vdW": -1.07, "RPBE": -1.37, "range": "0.34 eV, 30% of their mean size (0.09 eV without RPBE)", "signs": "agree"}, "in_rev-vdW-DF2": {"apart": {"Mo((CH3)3CN)2(N(CH3)2)*": "Mo to 4 Mo; N to 2 Mo (×2); N to 1 Mo", "Mo((CH3)3CN)(N(CH3)2)*": "Mo to 4 Mo; N to 3 Mo; N to 1 Mo", "(CH3)3CN*": "N to 3 Mo"}, "along_the_path": {"before": {"eV_against_the_top_on_the_structures_mesh": -0.18, "parting_Mo1–N15_Å": 2.14, "bonded": "Mo to 4 Mo; N to 3 Mo (×2); N to 1 Mo"}, "top": {"eV_against_the_top_on_the_structures_mesh": 0.0, "parting_Mo1–N15_Å": 2.97, "bonded": "Mo to 4 Mo; N to 3 Mo (×2); N to 1 Mo"}, "after": {"eV_against_the_top_on_the_structures_mesh": -0.83, "parting_Mo1–N15_Å": 3.81, "bonded": "Mo to 4 Mo; N to 3 Mo (×2); N to 1 Mo"}}, "at_the_top": {"bonds_to_the_slab_Å": {"Mo1–Mo(s)": [2.4, 2.54, 2.61, 3.04], "N15–Mo(s)": [2.04, 2.2, 2.28], "N29–Mo(s)": [2.19, 2.29, 2.31], "N34–Mo(s)": [2.22]}, "own_bonds_Å": {"C2–C6": 1.54, "C6–C7": 1.53, "C6–C11": 1.53, "C6–N15": 1.51, "C16–C20": 1.54, "C20–C21": 1.53, "C20–C25": 1.54, "Mo1–N29": 2.18, "C20–N29": 1.53, "Mo1–N34": 2.14, "C30–N34": 1.47, "N34–C35": 1.47}, "bader_charge_e": -1.83, "bader_charges_e": {"Mo1": 0.66, "C2": -0.02, "C6": 0.33, "C7": 0.01, "C11": 0.01, "N15": -1.2, "C16": -0.01, "C20": 0.3, "C21": -0.0, "C25": -0.01, "N29": -1.22, "C30": 0.29, "N34": -1.1, "C35": 0.3}, "work_function_eV": {"clean": 4.84, "with_it": 3.63}, "d_band_centre_of_the_bonded_atoms_when_clean_eV": -0.2, "largest_move_of_a_slab_atom_Å": 0.28, "structure_Å": "Mo1 0.00 0.00 1.90; C2 4.57 1.45 3.06; H3 4.84 1.53 4.13; H4 4.36 2.47 2.69; H5 5.44 1.05 2.53; C6 3.34 0.53 2.91; C7 3.74 -0.85 3.45; H8 3.95 -0.81 4.54; H9 4.67 -1.19 2.95; H10 2.97 -1.60 3.25; C11 2.23 1.20 3.73; H12 2.02 2.20 3.32; H13 1.29 0.63 3.74; H14 2.54 1.31 4.79; N15 2.92 0.37 1.47; C16 0.31 -1.77 4.16; H17 1.31 -1.37 4.32; H18 -0.42 -0.93 4.03; H19 0.00 -2.26 5.09; C20 0.24 -2.77 3.00; C21 1.24 -3.90 3.27; H22 1.07 -4.33 4.27; H23 2.28 -3.55 3.21; H24 1.13 -4.72 2.53; C25 -1.18 -3.35 3.01; H26 -1.41 -3.80 3.99; H27 -1.29 -4.17 2.26; H28 -1.93 -2.58 2.79; N29 0.54 -2.10 1.66; C30 -2.72 0.86 3.12; H31 -3.02 -0.11 2.69; H32 -2.52 0.73 4.20; H33 -3.57 1.56 3.01; N34 -1.53 1.40 2.43; C35 -1.15 2.64 3.13; H36 -0.97 2.44 4.20; H37 -0.24 3.07 2.69; H38 -1.97 3.39 3.05; Mo(s) -0.66 -1.32 0.01; Mo(s) -1.47 1.33 0.21; Mo(s) 2.20 -1.33 0.27; Mo(s) 1.31 1.29 0.14; Mo(s) 4.03 1.29 0.03; Mo(s) 0.47 -3.77 0.06"}}, "notes": ["Whatever has over nine atoms other than H is in a wider cell than the rest. Each energy is taken against its own cell's clean slab."], "doubts": ["Some of these results are doubtful; see the notes after them."], "notes_on_the_results": {"doubts": ["On a rigid slab the saddle has no imaginary mode, so its lowest one is left out of the rates."]}, "run_times": ["a search for a fragment's poses with the learned potential PET-MAD (138 atoms): 463 s on 16 vCPUs (AMD EPYC).", "a search for a step's saddles with the learned potential PET-MAD (138 atoms): 1,036 s on 16 vCPUs (AMD EPYC).", "rev-vdW-DF2 search for a saddle and its ends in our DFT code, with the learned potential PET-MAD choosing the steps (138 atoms): 2,331 s on 16 vCPUs (AMD EPYC).", "rev-vdW-DF2 relaxation of a slab in our DFT code (100 atoms): 112 s on 16 vCPUs (AMD EPYC).", "rev-vdW-DF2 single point on a slab in our DFT code, with a search for lower electronic states, 3 runs (100 to 138 atoms): 64 to 610 s each on 16 vCPUs (AMD EPYC).", "r²SCAN+rVV10 single point on a slab in our DFT code, with a search for lower electronic states, 2 runs (100 to 138 atoms): 253 to 306 s each on 16 vCPUs (AMD EPYC).", "optB88-vdW single point on a slab in our DFT code, with a search for lower electronic states, 2 runs (100 to 138 atoms): 78 to 101 s each on 16 vCPUs (AMD EPYC).", "RPBE single point on a slab in our DFT code, with a search for lower electronic states, 2 runs (100 to 138 atoms): 63 to 89 s each on 16 vCPUs (AMD EPYC).", "searches for saddles and their ends with a learned potential, and not DFT (138 atoms): 17 s on one shared H100.", "rev-vdW-DF2 force constants of an adsorbate by finite differences in our DFT code, 7 runs (138 atoms): 890 to 1,507 s each on 16 vCPUs (AMD EPYC)."]}